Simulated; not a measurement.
{"formula": "Co3Rh", "space_group": "P6_3/mmc", "property": "magnetic ground state among collinear orders", "method": {"name": "r²SCAN", "program": "dft", "known_error": "On metals of V to Ni other than oxides and halides in our tests, it told rightly whether a magnet has a net moment or is an antiferromagnet in 82 of 96, made strong magnets' net moments 14% too large on average, and gave moments to 13 of 22 that have no magnetic order. Its competing phases and elements may have used any of our builds. Put on one zero, their energies agreed within 0.13 meV per atom in nine of ten, but about one magnetic run in fifty ended in another state."}, "notes": ["The moments are spins alone, and a site's is that within a sphere whose radius is about 0.4 of its atom's shortest bond.", "Moments that are too large can reverse the polarisation's sign, as they do in iron.", "r²SCAN puts the magnetic metals Cr, Fe and Co too low in energy beside many of their compounds, so one that has been made can seem unstable, most of all where that element is among its competing phases.", "In our tests r²SCAN made most magnetic metals' net moments too large, a few by over half. A weak moment can be several times too large, and even a large one may not be real."], "caution": "Some of these results are doubtful; see the notes after them.", "structure": {"cell": {"a": 5.128, "c": 4.087}, "sites": [["Co", "6h", 0.8391, 0.6782, 0.25], ["Rh", "2c", "1/3", "2/3", 0.25]], "relaxed_in": "r²SCAN", "starting_structure": "a calculated one from the Open Quantum Materials Database"}, "values": {"magnetic_order": "ferromagnetic", "kind_of_order_is_decided_in_this_method": true, "net_moment_μB_per_formula_unit": 6.44, "magnetisation_T": 1.61, "site_moments_μB": {"Co": 2.03, "Rh": 0.82}, "spin_polarisation_at_fermi_level_percent": -63, "list_of_orders": [{"order": "parallel spins", "energy_meV_per_magnetic_atom": 0}, {"order": "spins opposed in none of the Co–Co pairs at 2.48 Å, none at 2.49 Å and 1/3 of the Co–Rh pairs at 2.56 Å (0.3 μB on Rh)", "energy_meV_per_magnetic_atom": 103}, {"order": "spins opposed in none of the Co–Co pairs at 2.48 Å, half at 2.49 Å and 1/4 of the Co–Rh pairs at 2.56 Å (0.5 μB on Rh)", "energy_meV_per_magnetic_atom": 188}]}, "ground_state": {"method": "r²SCAN", "program": "dft", "energy_above_hull_meV_per_atom": 19}, "notes_on_the_results": {"notes": ["By their coarse meshes of k-points, the list's energies can be several meV off.", "The polarisation is averaged over about 0.1 eV, and is negative since it favours the minority spin.", "This is the lowest state found from 12 collinear starts. The list's distances and energies, per Co, are from rougher runs with fewer k-points, on the structure relaxed from parallel spins. With the two compared states relaxed and with the full k-points, the best other state lies 75 meV per Co higher. The list leaves out further states, from +207 up.", "The best other state, which lay at +103 meV per Co in the rougher runs, has relaxed into a structure that differs from the ground state's by a strain of up to 2.1% and shifts of up to 0.07 Å. A start with parallel spins that is relaxed from there reaches no clearly lower form.", "The ground state leaves out spin–orbit coupling, which is strong on Rh, and can change or remove the moments, and with them the order and any gap."]}}